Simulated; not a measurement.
{"formula": "SrCa6Mg2", "space_group": "C2/m", "property": "electric field gradients and quadrupole couplings", "method": {"name": "r²SCAN", "program": "dft", "known_error": "In our tests on 74 crystals, 83 quadrupole couplings of various elements lay typically 10% from the measured ones, and within 25% four times in five, though small ones can be far off."}, "notes": ["The gradients are for atoms at rest. Vzz is the tensor's principal value of largest size. A coupling is the size of eQVzz/h, for the isotope's tabulated quadrupole moment Q (Stone, IAEA, INDC(NDS)-0833, 2021). A site's number counts its element's sites in the structure's order."], "caution": "Some of these results are doubtful; see the notes after them.", "structure": {"cell": {"a": 13.828, "b": 4.038, "c": 13.513, "beta": 109.4}, "sites": [["Sr", "2a", 0, 0, 0], ["Ca", "4i", 0.0236, 0, 0.3321], ["Ca", "4i", 0.3123, 0, 0.1276], ["Ca", "4i", 0.323, 0, 0.4195], ["Mg", "4i", 0.3386, 0, 0.7776]], "relaxed_in": "r²SCAN", "starting_structure": "a calculated one from the Alexandria database"}, "values": {"sites": {"Sr": {"Vzz_1e21_V_per_m2": -2.69, "asymmetry": 0.59, "isotope": "87Sr", "quadrupole_coupling_size_MHz": 19.8, "highest_NQR_line_MHz": 3.21}, "Ca1": {"Vzz_1e21_V_per_m2": 0.62, "asymmetry": 0.69, "isotope": "43Ca", "quadrupole_coupling_size_MHz": 0.608, "highest_NQR_line_MHz": 0.124}, "Ca2": {"Vzz_1e21_V_per_m2": 0.46, "asymmetry": 0.66, "isotope": "43Ca", "quadrupole_coupling_size_MHz": 0.452, "highest_NQR_line_MHz": 0.092}, "Ca3": {"Vzz_1e21_V_per_m2": -0.42, "asymmetry": 0.06, "isotope": "43Ca", "quadrupole_coupling_size_MHz": 0.411, "highest_NQR_line_MHz": 0.088}, "Mg": {"Vzz_1e21_V_per_m2": -0.07, "asymmetry": 0.94, "Vzz_axis": "at 85° to its shortest bond (to Ca)", "isotope": "25Mg", "quadrupole_coupling_size_MHz": 0.354, "highest_NQR_line_MHz": 0.094}}}, "ground_state": {"method": "r²SCAN", "program": "dft", "energy_above_hull_meV_per_atom": 36, "magnetic_order": "none"}, "notes_on_the_results": {"notes": ["At Mg, a coarser mesh of k-points changes the gradient by 10%.", "At Sr, Ca1, Ca2 and Ca3, a coarser mesh of k-points may change the gradient by up to a quarter, or by 0.04 × 10²¹ V/m² where it is small.", "Where the asymmetry is near 1, Vzz's sign and axis say little."]}, "run_times": {"this_property": ["r²SCAN single point with electric field gradients, 2 runs (9 atoms): 16 s (540 k-points) and 31 s (1,152 k-points) on 16 vCPUs (AMD EPYC)."]}}